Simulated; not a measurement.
{"formula": "In3TeSe3", "space_group": "R-3", "property": "one free layer's structure and bands, and the energy to peel it off the crystal", "method": {"name": "r²SCAN+rVV10, with HSE06 for the gap that is marked so", "program": "dft", "known_error": "In our tests its exfoliation energies lay within the wide scatter of measurements for three crystals and 35% under the one measurement for a fourth, the gaps of 11 monolayers were on average a fifth narrower than tunnelling spectra give on a substrate (which itself narrows them), and the ionisation energies of three dichalcogenides were within 0.15 eV of the usual values on a substrate, so that with the narrow gaps their affinities came out 0.4 to 0.6 eV too large, while wide-gap BN's ionisation energy was 1.5 eV too small. Those tests were all without HSE06."}, "notes": ["Those differ slightly, which adds to the error of any difference between the runs, and can by itself fail a check.", "Here k is in the reciprocal vectors of the layer's cell.", "The layer's other figures leave out spin–orbit coupling.", "The shortest contact between the crystal's layers is Se–Se.", "The layer was relaxed with about 14 Å of vacuum between its images, keeping its symmetry, and wasn't tested for distortions or unstable vibrations. Its cell is converged to about 0.3% by its stress, with any steps made between relaxations in fixed cells.", "The space group and the ground state are the bulk crystal's, as are the sizes of the errors in the later notes, though their warnings about the method hold for the layer too."], "caution": "Some of these results are doubtful; see the notes after them.", "structure": {"free_layer": {"layer_group_in_its_standard_setting": "p-31m", "cell": {"a": 6.975, "b": 6.975, "gamma": 120.0}, "columns": ["element", "x", "y", "height_Å"], "atoms": [["In", 0.0, 0.3518, -2.1], ["In", 0.3518, 0.0, -2.1], ["In", 0.6482, 0.6482, -2.1], ["In", 0.0, 0.6482, 2.1], ["In", 0.3518, 0.3518, 2.1], ["In", 0.6482, 0.0, 2.1], ["Te", 0.3333, 0.6667, 0.0], ["Te", 0.6667, 0.3333, 0.0], ["Se", 0.0, 0.6826, -3.377], ["Se", 0.3174, 0.3174, -3.377], ["Se", 0.6826, 0.0, -3.377], ["Se", 0.0, 0.3174, 3.377], ["Se", 0.3174, 0.0, 3.377], ["Se", 0.6826, 0.6826, 3.377]], "relaxed_in": "r²SCAN+rVV10"}, "bulk_crystal": {"cell": {"a": 6.995, "c": 29.294}, "sites": [["In", "18f", 0.0003, 0.3521, 0.4285], ["Te", "6c", 0, 0, 0.1668], ["Se", "18f", 0.0008, 0.3174, 0.6149]], "relaxed_in": "r²SCAN+rVV10", "starting_structure": "a calculated one from the Alexandria database"}}, "values": {"exfoliation_energy_meV_per_Å2": 17.9, "exfoliation_energy_meV_per_atom": 54, "layer_band_gap_eV": 0.05, "layer_gap_is_direct": false, "layer_least_direct_gap_eV": 0.31, "layer_valence_top_at": "a point near k = (0.09, 0.03)", "layer_conduction_bottom_at": "a point near k = (0.4, 0.21)", "layer_band_gap_hse06_eV": 0.07, "layer_band_gap_with_spin_orbit_eV": 0.0, "layer_ionisation_energy_eV": 4.99, "layer_electron_affinity_eV": 4.93, "layer_magnetic_order": "none", "layer_thickness_between_outermost_nuclei_Å": 6.75, "layer_strain_when_freed_percent": -0.3, "layer_spacing_in_the_crystal_Å": 9.76, "shortest_contact_between_layers_Å": 3.77}, "ground_state": {"method": "r²SCAN+rVV10", "program": "dft", "energy_above_hull_meV_per_atom": 109, "magnetic_order": "none"}, "notes_on_the_results": {"notes": ["Where the edges lie is less sure than the gap, since other valleys may come close.", "In HSE06, by the DFT code, at the same positions and without spin–orbit coupling, the layer's gap is 0.07 eV, indirect by 0.25 eV. The crystal's gap in HSE06 is zero.", "In the DFT code's r²SCAN+rVV10, the layer's gap is none, or under 0.05 eV, with spin–orbit coupling and 0.05 eV without. The coupling may have inverted the bands, which wasn't tested."]}, "run_times": {"this_property": ["r²SCAN+rVV10 single point, 7 runs (14 atoms): from 13 s (64 k-points, cell with vacuum) to 60 s (448 k-points) on 16 vCPUs (AMD EPYC), summing to 4.6 min.", "r²SCAN+rVV10 single point (14 atoms, 48 k-points): 35 s on 4 vCPUs (AMD EPYC).", "r²SCAN+rVV10 relaxation in a fixed cell, 3 runs (14 atoms, 64 k-points, cell with vacuum): from 11 s (3 steps) to 16 s (5 steps) on 16 vCPUs (AMD EPYC), summing to 39 s.", "r²SCAN+rVV10 single point with band energies, 6 runs (14 atoms, 64 k-points, cell with vacuum): from 19 s (bands at 34 k-points) to 27 s (bands at 60 k-points) on 16 vCPUs (AMD EPYC), summing to 2.5 min.", "HSE06 single point with band energies, 5 runs (14 atoms, 12 k-points, cell with vacuum): from 38 s (bands at 4 k-points) to 70 s (bands at 15 k-points) on 32 vCPUs (AMD EPYC), summing to 5.2 min.", "HSE06 single point with band energies (14 atoms, 49 k-points, bands at 4 k-points): 3.9 min on 16 vCPUs (Intel Xeon 6975P-C).", "r²SCAN+rVV10+SOC single point with band energies (14 atoms, 48 k-points, bands at 14 k-points): 39 s on 16 vCPUs (AMD EPYC).", "Together these used 6.1 vCPU-hours."]}}